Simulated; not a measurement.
{"formula": "IrV2S6", "space_group": "P-1", "property": "effective masses", "method": {"name": "r²SCAN+rVV10 without spin–orbit coupling or phonons, as the bare bands' conductivity masses, averaged over each edge's carriers at 300 K", "program": "The DFT code and BoltzTraP2 26.3.1"}, "notes": ["A carrier's mass is the harmonic mean over directions.", "The distance to the next band is the least at one k-point, among the states within 0.1 eV of the edge.", "The moments are held in their order, which a real crystal may have lost at 300 K. Another order, even of nearly the same energy, can halve or double a heavy mass.", "Coordinates of k are in the reciprocal axes of the conventional cell.", "The remaining notes are on the crystal's structure and ground state.", "Without a U, the gap in r²SCAN+rVV10 of a compound with moments on an open d shell can be several times too narrow.", "r²SCAN+rVV10 can choose the wrong magnetic order, or give one to a crystal that really has none."], "caution": "Some of these results are doubtful; see the notes after them.", "values": {"electron_mass_mₑ": 6.5, "electron_masses_by_direction_mₑ": {"at 5° from a": 3.0, "at 2° from the normal to the ac plane": 12, "at 18° from c": 18}, "electron_mass_within_layers_mₑ": 5.0, "electron_density_of_states_mass_mₑ": 7.9, "effective_density_of_conduction_states_at_300_K_per_cm3": 5.5e+20, "conduction_bottom_at": "zone-boundary point k = (0, 0.5, 0)", "distance_to_the_next_conduction_band_of_its_spin_eV": 0.08, "hole_mass_mₑ": 3.5, "hole_masses_by_direction_mₑ": {"at 18° from [1−10]": 2.0, "at 15° from [11−1]": 5.2, "at 13° from [101]": 6.2}, "hole_mass_within_layers_mₑ": 4.5, "hole_density_of_states_mass_mₑ": 4.6, "effective_density_of_valence_states_at_300_K_per_cm3": 2.5e+20, "valence_top_at": "zone-boundary point k = (0, 0, 0.5)", "distance_to_the_next_valence_band_of_its_spin_eV": 0.07}, "structure": {"cell": {"a": 6.743, "b": 7.71, "c": 7.74, "alpha": 65.91, "beta": 77.1, "gamma": 64.33}, "sites": [["Ir", "2i", 0.2434, 0.0136, 0.4773], ["V", "2i", 0.0782, 0.7005, 0.7991], ["V", "2i", 0.3597, 0.3344, 0.1651], ["S", "2i", 0.032, 0.576, 0.1667], ["S", "2i", 0.1244, 0.7551, 0.4912], ["S", "2i", 0.2377, 0.9055, 0.8162], ["S", "2i", 0.2795, 0.0838, 0.1477], ["S", "2i", 0.3912, 0.2338, 0.489], ["S", "2i", 0.4535, 0.4425, 0.8447]], "relaxed_in": "r²SCAN+rVV10", "starting_structure": "a calculated one from the Alexandria database"}, "ground_state": {"method": "r²SCAN+rVV10", "program": "dft", "energy_above_hull_meV_per_atom": 61, "magnetic_order": "antiferromagnetic", "kind_of_order_is_decided_in_this_method": false}, "notes_on_the_results": {"notes": ["The gap of these bands, 0.67 eV, is well under HSE06's, 1.27, but HSE06 can overstate the gaps of such compounds, so either may be the nearer.", "The remaining notes are on the crystal's structure and ground state.", "The crystal's relaxation began in space group C2/m with 9 atoms in the primitive cell, and didn't keep that symmetry.", "Against the structure on which the magnetic orders were first compared, the lowest one's relaxation shifts atoms by up to 0.41 Å."], "on_the_method": {"known_error": "We have no test on magnets or on bands as narrow as its electrons' and holes', whose masses depend strongly on the functional, and whose real carriers often hop as small polarons."}}, "run_times": {"this_property": ["r²SCAN+rVV10 single point with band energies, 5 runs (18 atoms, 120 k-points, spin-polarised): from 56 s (bands at 92 k-points) to 1.8 min (bands at 320 k-points) on 16 vCPUs (AMD EPYC), summing to 7.1 min.", "BoltzTraP2, band interpolation and Boltzmann transport (18 atoms, 14 bands, 614 irreducible k-points): 14 s on 4 vCPUs (AMD EPYC).", "Together these used 1.9 vCPU-hours."]}}